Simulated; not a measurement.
{"formula": "Ag8GeS6", "space_group": "Pna2_1", "property": "point defect", "of": {"defect": "N on S's site", "site": ["S", "4a", 0.1276, 0.9727, 0.3612]}, "method": {"name": "r²SCAN supercell at one k-point, searched from several starting structures in PBEsol, corrected for its size, and set against HSE06's band edges", "program": "VASP 6.6.1, with our DFT code for the band edges and the permittivity, and pydefect 0.10.1 for the correction", "known_error": "Twenty-four acceptors' levels were 0.26 eV from measured ones on average, and mostly too deep; formation energies were 0.5 eV off for Schottky and Frenkel pairs, nearly all in halides, and a like calculation of neutral oxygen vacancies was 0.8 eV off."}, "notes": ["Charges from +3 to −1 were calculated, in a supercell of 120 atoms whose images lie 13.0 Å apart. There, at one mean-value k-point, away from Γ, VASP relaxed 18 defect structures with PBEsol, and then, with r²SCAN, the best at each charge that the defect held. A relaxation stops, often at its first step in the second functional, once it is predicted to gain under 4 meV more in the first or 8 meV in the second, and that gain is counted. One that runs out of steps may have up to 50 meV left. The size correction (after Kumagai and Oba) uses a static permittivity taken as 13.6 to 17.6 by axis. In our DFT code's perturbation theory with r²SCAN a polar vibration is too near zero in frequency to fix the permittivity, and that vibration is taken as real and very soft. Of three sites it is on the one that is lowest at a charge of −1, by 0.12 and 1.04 eV in PBEsol. Its other charges were started only there, and on another site its levels may differ. Of the six sites that S has, only three were calculated.", "Only the nearest neighbours are listed, so longer bonds may be left out.", "The remaining notes are on the crystal's structure and ground state.", "r²SCAN puts Cu's and Ag's filled d levels too high, so such a compound's gap is typically 0.6 to 1.1 eV too narrow, and can close."], "caution": "Some of these results are doubtful; see the notes after them.", "structure": {"cell": {"a": 15.187, "b": 7.489, "c": 10.618}, "sites": [["Ag", "4a", 0.0137, 0.0175, 0], ["Ag", "4a", 0.059, 0.2337, 0.2236], ["Ag", "4a", 0.0683, 0.5725, 0.9048], ["Ag", "4a", 0.0911, 0.6064, 0.5825], ["Ag", "4a", 0.1324, 0.2698, 0.7582], ["Ag", "4a", 0.2234, 0.0057, 0.9714], ["Ag", "4a", 0.2305, 0.8765, 0.5755], ["Ag", "4a", 0.2407, 0.6353, 0.7945], ["Ge", "4a", 0.1234, 0.7317, 0.2372], ["S", "4a", 0.004, 0.7274, 0.1164], ["S", "4a", 0.1139, 0.8259, 0.7549], ["S", "4a", 0.1204, 0.2709, -0.0056], ["S", "4a", 0.1217, 0.4942, 0.3631], ["S", "4a", 0.1276, 0.9727, 0.3612], ["S", "4a", 0.2402, 0.7286, 0.1125]], "relaxed_in": "r²SCAN", "starting_structure": "a measured one from the Crystallography Open Database"}, "values": {"stable_charges": null, "transition_levels": null, "formation_energy_with_fermi_level_at_valence_band_top_eV": null, "formation_energy_with_fermi_level_in_mid_gap_eV": null}, "ground_state": {"method": "r²SCAN", "program": "our DFT code", "energy_above_hull_meV_per_atom": 0, "magnetic_order": "none"}, "notes_on_the_results": {"notes": ["The band edges are HSE06's, by our DFT code, 1.5 eV apart. Aligned by the mean electrostatic potential, HSE06's valence-band top lies 0.49 eV below r²SCAN's, and its conduction-band bottom 0.10 eV above r²SCAN's, whose gap is 0.94 eV with the supercell's settings. Unless it is said below, a deep level stays put while those edges move, so its depth changes by that edge's shift.", "The defect's levels aren't settled, since at a charge of +2 the whole cell rearranged. Started from the same rearrangement, the perfect supercell gains nothing that matters in PBEsol, so the rearrangement is the defect's own, and reaches too far for this cell.", "The study goes on without counting those runs of the defect, so none of the numbers below is settled. As the Fermi level rises through the gap, the defect's charge goes from +2 to −1. (+2/−1) isn't settled: at a charge of 0, the search for a trapped hole found only one that has at most a quarter of its orbital on any one atom, and whose depth this method can't give. Such a carrier can still be a small polaron that one atom shares with its neighbours. By r²SCAN or r²SCAN+rVV10, with the self-interaction taken out, most that we examined had over two thirds of their orbital on seven atoms. Whatever that state's energy, the charges +1 and −1 cross 0.11 eV above the valence-band top and 1.43 eV below the conduction-band bottom, so the acceptor level is at least that deep. The charge of +2 may not be stable at all, since the state at a charge of 0 may lie lower.", "At a charge of −1, it has 1 Ge at 1.82 Å and 4 Ag at 2.18 to 2.42 Å, where S had 1 Ge at 2.23 Å and 4 Ag at 2.45 to 2.85 Å. At a charge of +2, with one unpaired electron and 32% of the atoms' spin on one N and one S, it has 1 S at 1.78 Å, 1 Ge at 1.89 Å and 2 Ag at 2.21 to 2.28 Å, where S had 1 Ge at 2.23 Å and 4 Ag at 2.45 to 2.85 Å (of which 2 Ag are now 3.24 to 3.61 Å away), and lies 0.9 Å off the site, and one S atom has moved 1.1 Å towards the defect's site.", "Formation energy, not settled: 3.27 eV with the Fermi level in mid-gap (3.41 eV at the valence-band top and 2.50 eV at the conduction-band bottom), under the conditions of growth that favour the defect most, with chemical potentials, counted from the elements at 0 K, of −1.03 eV for N and −0.53 eV for S, in equilibrium with elemental Ag, N₂ gas at 1000 K and 1 bar and solid Ag₁₀Ge₃S₁₁ (structure by analogy).", "At a charge of +2 at least one starting structure didn't settle, or rearranged the whole cell, and is left out.", "These further numbers aren't settled. A state at a charge of 0 isn't counted, since a carrier might trap itself more deeply. Another state at a charge of +2 isn't counted, since the whole cell rearranged. If they are counted, then by r²SCAN's own states, at +3, +2, +1, 0 and −1, the metastable (0/−1) lies 0.13 eV above the valence-band top, and (+2/−1) lies 0.22 eV above the valence-band top. A carrier in a wide orbital is counted from its band edge there, and moves with it from r²SCAN to HSE06. The energy of a hole in a wide orbital depends on the cell. At its one k-point, the perfect crystal's highest filled level lies 0.10 eV below the valence-band top. At a charge of 0 the search for a trapped hole found one that is bound by 0.37 eV, but only 19% of it lies on its leading atom. The distortion that traps the hole costs 0.18 eV, so that its light would peak at 0.99 eV."]}, "run_times": {"this_property": ["Our DFT code, r²SCAN single point (60 atoms, 12 k-points): 22 s on 16 vCPUs (AMD EPYC).", "Our DFT code, HSE06 single point (60 atoms, 4 k-points): 5.1 min on 32 vCPUs (AMD EPYC).", "Our DFT code, r²SCAN single point with band energies (60 atoms, 16 k-points, bands at 4 k-points): 32 s on 16 vCPUs (AMD EPYC).", "Our DFT code, r²SCAN DFPT Γ-point phonons, permittivity and Born charges with their ground state (60 atoms, 24 k-points, 90-point k-mesh for the density and further k-points of its own for the field's response): 20 min on 32 vCPUs (AMD EPYC).", "pydefect, finite-size charge corrections, 23 runs: 2 to 6 s each on 4 vCPUs (AMD EPYC), summing to 73 s.", "Its runs, timed or not, include those on the perfect crystal, and any on an element, but not those behind its hull of competing phases."]}}